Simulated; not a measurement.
{"material": "amorphous Zr₅₄La₂₇Ti₁₉ oxide", "nominal_atomic_percent": {"La": 9.42, "O": 65.1, "Ti": 6.63, "Zr": 18.85}, "how_its_cells_were_made": "The learned potential PET-MAD-S 1.6 cooled 6 melts of about 101 atoms (starting temperature 3900 to 4200 K) at 86 to 93 K/ps, with its pressure corrected to DFT's, to 45% of their starting temperature, and then to 300 K in a few ps. VASP, in r²SCAN+rVV10 without spin, then relaxed each glass's atoms and volume at 0 K. Springs kept the hot anions from pairing. So fast a quench leaves more disorder than a real glass has, and the composition may really crystallise or unmix.", "cells": 6, "density": {"method": "The volume that VASP's r²SCAN+rVV10 gave after the learned potential's quench.", "known_error": "It was 4% from the measured density (root mean square) in 45 oxide glasses and dense films.", "g_per_cm3": 5.42}, "thermal_conductivity": {"method": "Calculated by the harmonic theory of Allen and Feldman, in r²SCAN+rVV10 without spin, by our plane-wave PAW DFT code. That relaxed each cell's atoms again at its volume, to 0.003 eV/Å, and found its force constants by perturbation theory, at 500 eV and Γ. They were interpolated to 4×4×4 wavevectors, with the long-ranged forces of the Born charges. A mode's diffusivity sums its couplings to the others by the heat flux, and we gave that sum's delta function a Gaussian's standard deviation of 1 to 1.1 meV, which is four spacings of the lower half of the modes. The modes have Bose–Einstein statistics, and the structure is frozen at every temperature. Anharmonicity, the long free paths of sound waves, any electrons' heat and a film's interfaces are left out.", "known_error": "It usually reads low, and it failed its check on films. For about 55 bulk oxide glasses at room temperature, it gave a median 0.8 of the measured value, and 0.65 to 1.1 for eight in ten. About a quarter of those were measured as diffusivities, which we multiplied by our own heat capacities. For 19 oxide and nitride films the median was 0.8 too, but that range was 0.5 to 1.6, and it predicted the changes between one laboratory's films no better than assuming none. In–Zn and In–Ga–Zn oxides read 0.45 to 0.75, and no oxide of Hf or Zr could be checked. Other temperatures are nearly unchecked, and the cold values can be much lower still, as Si₃N₄'s was at 100 K.", "numerical_tests": "In tests on three to fourteen oxide cells each, other k-points, a higher cutoff or HSE06 moved the value at 300 K by under 2%. Twice the atoms moved Al₂O₃'s by 2%, and SiO₂'s by −1 ± 8%. VASP's force constants, with our own sum, agreed within 3% in two cells.", "at_300_k_w_per_m_k": 0.874, "its_standard_error_over_the_cells": 0.02, "by_cell_at_300_k_w_per_m_k": {"1": 0.845, "2": 0.825, "3": 0.937, "4": 0.893, "5": 0.843, "6": 0.901}, "thermal_diffusivity_at_300_k_mm2_per_s": 0.367, "by_temperature_w_per_m_k": {"100 K": 0.423, "150 K": 0.599, "200 K": 0.725, "250 K": 0.813, "300 K": 0.874, "400 K": 0.949, "500 K": 0.99, "600 K": 1.01}}, "minimum_thermal_conductivity": {"method": "Cahill and Pohl's formula, for comparison, with the speeds of sound from Voigt's averages of VASP's r²SCAN+rVV10 elastic constants. For those a learned potential proposed how the ions follow a strain.", "known_error": "For about 75 oxides and nitrides, the value at 300 K was a median 1.0 times the measured one, and 0.7 to 1.6 for eight in ten. Such cells' Young's moduli average about a fifth under the measured ones, so the speeds are probably a tenth low.", "longitudinal_and_transverse_speeds_km_per_s": [5.44, 2.77], "at_300_k_w_per_m_k": 0.95, "at_high_temperature_w_per_m_k": 1.1}, "thermodynamics": {"method": "Our harmonic sums over the same r²SCAN+rVV10 modes of our DFT code, at constant volume.", "known_error": "They weren't checked against measurements. They leave out anharmonicity, expansion, the glass transition and the configurational entropy.", "heat_capacity_j_per_g_k": {"100 K": 0.182, "150 K": 0.277, "200 K": 0.35, "250 K": 0.402, "300 K": 0.439, "400 K": 0.486, "500 K": 0.512, "600 K": 0.527}, "vibrational_entropy_at_300_k_j_per_k_and_mole_of_atoms": 20.4, "zero_point_energy_mev_per_atom": 64.9}, "vibrations": {"method": "Our sums over the same harmonic r²SCAN+rVV10 modes and Allen–Feldman diffusivities of our DFT code, with the cells pooled. A participation ratio is 1 where all atoms share a mode's energy equally.", "known_error": "They weren't checked against measurements. In four cells of various glasses, VASP's wavenumbers agreed within about 5 cm⁻¹ (root mean square). So small a cell describes the lowest band poorly, and overstates a localised mode's participation ratio.", "columns": ["per cent of the modes", "their mean diffusivity in mm²/s", "per cent of the conductivity at 300 K", "their mean participation ratio at Γ", "per cent of the infrared intensity at Γ, by the Born charges of every cell"], "by_wavenumber_per_cm": {"0 to 50": [1.7, 0.831, 4.9, 0.12, 0.2], "50 to 100": [7.3, 0.509, 12.9, 0.2, 1.0], "100 to 150": [9.4, 0.435, 14.0, 0.3, 2.6], "150 to 200": [9.1, 0.394, 11.8, 0.4, 5.0], "200 to 250": [9.5, 0.35, 10.6, 0.43, 8.1], "250 to 300": [9.0, 0.33, 9.1, 0.43, 10.3], "300 to 350": [8.3, 0.323, 7.8, 0.42, 14.0], "350 to 400": [7.9, 0.331, 7.0, 0.41, 14.0], "400 to 450": [7.6, 0.316, 6.0, 0.38, 11.1], "450 to 500": [6.8, 0.295, 4.7, 0.33, 9.5], "500 to 550": [6.2, 0.297, 3.9, 0.32, 9.5], "550 to 600": [4.9, 0.285, 2.7, 0.3, 5.3], "600 to 650": [3.2, 0.293, 1.6, 0.28, 3.8], "650 to 700": [2.9, 0.271, 1.2, 0.26, 2.0], "700 to 750": [3.0, 0.232, 1.0, 0.24, 1.5], "750 to 800": [2.3, 0.204, 0.6, 0.15, 1.5], "800 to 850": [0.8, 0.126, 0.1, 0.06, 0.5], "850 to 900": [0.1, 0.038, 0.0, 0.04, 0.1]}}, "dielectric_response": {"method": "Perturbation theory in r²SCAN+rVV10 by our DFT code, on a shifted 2×2×2 mesh, with the ions' part from the harmonic modes at Γ. One soft mode can dominate that part in a cell, so these are medians over every cell.", "known_error": "These weren't themselves checked against measurements. In 356 oxide cells both constants were a median 2% above those of a method in VASP, whose static constant erred by about 25% against measured oxides. That one was 1.6 to 1.8 times too high for five of nine films with much La or Zr, and only 0.4 to 0.6 of the four highest measured constants, those of Nb₂O₅, SrTa₂O₆, LaLuO₃ and a bismuth borate.", "electronic_dielectric_constant": 4.62, "static_dielectric_constant": 25.2, "mean_born_charges_e": {"La": 4.31, "O": -2.57, "Ti": 4.69, "Zr": 5.1}}, "run_times": ["r²SCAN+rVV10 relaxation, perturbation theory with a field and Allen–Feldman sums in our DFT code, 6 runs (98 to 103 atoms): 525 to 685 s each on 16 vCPUs (AMD EPYC)."]}